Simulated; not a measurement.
{"formula": "K2LaUTe4", "space_group": "P2/m", "property": "magnetic ordering temperature, exchange couplings and magnons", "method": {"name": "r²SCAN+rVV10 fit to collinear orders' energies, with a classical Monte Carlo", "program": "The DFT code and UppASD 6.0.2", "known_error": "Our tests had too few crystals with such spins to give its error."}, "notes": ["These values belong to the calculated collinear order, which may well not be the real one, and another order would have others.", "The couplings are from the energies of collinear orders, with the relaxed crystal held. 16 runs were made, in cells of up to 32 atoms. The k-meshes have 18 to 48 points.", "The Curie–Weiss temperature is much rougher than an ordering temperature, and can have the wrong sign where couplings compete.", "With the same couplings, quantum spins S would have mean-field and Curie–Weiss temperatures (S + 1)/S times as large as these classical ones.", "The remaining notes are on the crystal's structure and ground state.", "A partly filled 5f shell has several states in r²SCAN, and a calculation can end in one that is up to 0.1 eV per atom above the lowest, with another gap and another ranking of the magnetic orders.", "The ground state's moments on uranium are the spins alone, without the orbital moments that spin–orbit coupling brings. The real moments on uranium, and their order, may be quite different, or they may vanish.", "The ground state's two gaps alone don't show whether spin–orbit coupling has inverted the bands.", "With spin–orbit coupling a gap in r²SCAN+rVV10 is usually too narrow, unless the bands are inverted, so it needn't be nearer the real one than the gap without.", "r²SCAN+rVV10 can choose the wrong magnetic order, or give one to a crystal that really has none."], "caution": "Some of these results are doubtful; see the notes after them.", "values": {"curie_temperature_K": null}, "structure": {"cell": {"a": 8.044, "b": 4.643, "c": 8.521, "beta": 108.34}, "sites": [["K", "1a", 0, 0, 0], ["K", "1e", 0.5, 0.5, 0], ["La", "1f", 0, 0.5, 0.5], ["U", "1g", 0.5, 0, 0.5], ["Te", "2m", 0.2437, 0, 0.7203], ["Te", "2n", 0.264, 0.5, 0.2814]], "relaxed_in": "r²SCAN+rVV10", "starting_structure": "a calculated one from the Alexandria database"}, "ground_state": {"method": "r²SCAN+rVV10", "program": "dft", "energy_above_hull_meV_per_atom": 0, "magnetic_order": "ferromagnetic", "kind_of_order_is_decided_in_this_method": false}, "notes_on_the_results": {"notes": ["The fit is too poor for any of the figures below to be given as a value. Such a misfit comes from couplings of more than two spins, from orbitals that are filled differently in different orders, or from longer couplings than could be fitted.", "They are fitted to E = −Σ J e·e over pairs of unit vectors, so a positive J favours parallel spins. There are 5 couplings, out to 9.3 Å, which take in those of longer bonds. Of the couplings, 2 are too small to tell from none, and taken as none. The fit misses the energies by 2.6 meV per spin, where those energies span 24 meV per spin. The spins are U 3.0 μB, by the orders' net moments. Spin–orbit coupling is left out, and the functional describes the f moments of U badly, so what follows may be far from the truth.", "The chief couplings in meV, each with the first atom's number of such neighbours: U–U +7.23 (2 at 4.64 Å), +3.92 (2 at 8.04 Å), −2.24 (4 at 9.29 Å).", "All of one atom's couplings add up to: U +13.3 meV.", "Cooled in UppASD, the model ends in a spiral or canted state, 1.1 meV per spin below this order. That gain is 14.5% of the cooled state's energy. In that state the U–U pairs at 8.04 Å that are parallel in this order have a mean cosine of −1.00, and the U–U pairs at 9.29 Å that are parallel in this order have a mean cosine of −1.00. The gain is under twice what the fit misses its own energies by, so it doesn't show which state is really lower.", "In a classical Monte Carlo (UppASD) the cooled state orders at 16 K, against 60 K in mean field. That state isn't the collinear order that was calculated. In one direction its order has next to no stiffness, since its layers or chains are hardly coupled or since couplings cancel, and a lone layer or chain of such spins never quite orders. So the Monte Carlo's figure is only an estimate: the temperature at which the order spreads across the finite sample that was simulated, or across one of its layers. Whether and where the real crystal orders would depend on its anisotropy and on quantum fluctuations, which are left out. The Curie–Weiss temperature is +52 K for these classical spins.", "The remaining notes are on the crystal's structure and ground state.", "The magnetic order is undecided, since the lowest states are too close to rank with confidence.", "The gap depends on the order: in r²SCAN+rVV10 and on the same k-points, another state, with opposed spins and no net moment, has a gap that is 0.14 eV wider.", "In r²SCAN+rVV10, a gap as narrow as this crystal's is often half the real one, or less."]}, "run_times": {"this_property": ["r²SCAN+rVV10 single point, 16 runs (spin-polarised): from 3.7 min (16 atoms, 30 k-points) to 38 min (32 atoms, 18 k-points) on 16 vCPUs (Intel Xeon), summing to 3.1 h.", "UppASD, classical Heisenberg Monte Carlo temperature scan with the model's ground state (1 spin and 4 couplings per cell, supercells of some thousands of spins): 27 s on 16 vCPUs (Intel Xeon).", "Together these used 50 vCPU-hours."]}}